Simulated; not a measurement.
{"formula": "Be2TeS", "space_group": "I-42d", "property": "point defect", "of": {"defect": "interstitial H"}, "method": {"name": "r²SCAN supercell at one k-point, searched from several starting structures in PBEsol, corrected for its size, and set against HSE06's band edges", "program": "VASP 6.6.1, with our DFT code for the band edges and the permittivity, and pydefect 0.10.1 for the correction", "known_error": "Hydrogen's levels were 0.07 eV from measured ones on average in eight semiconductors; formation energies were 0.5 eV off for Schottky and Frenkel pairs, nearly all in halides, and a like calculation of neutral oxygen vacancies was 0.8 eV off."}, "notes": ["Charges from +1 to −1 were calculated, in a supercell of 48 atoms whose images lie 9.8 Å apart. There, at one mean-value k-point, away from Γ, VASP relaxed eleven defect structures with PBEsol, and then, with r²SCAN, the best at each charge that the defect held. A relaxation stops, often at its first step in the second functional, once it is predicted to gain under 4 meV more in the first or 8 meV in the second, and that gain is counted. One that runs out of steps may have up to 50 meV left. The size correction (after Kumagai and Oba) uses a static permittivity of 8.0 to 8.1 by axis.", "H₂ is taken as no richer than at 1000 K and 1 bar, and all else is at 0 K. Steam and hydrogen's other gaseous compounds are counted only as solids at 0 K, so in a crystal that hydrogen reduces easily the true formation energy is higher.", "Only its likeliest places were calculated, so a lower one may have been missed. Only the nearest neighbours are listed, so longer bonds may be left out. HSE06 often makes so wide a gap too narrow, by a few tenths of an eV or, in the widest, by over 2 eV, so levels may lie further from one edge or both than is given, and one just inside the true gap may be missed. The edges' error also passes into the formation energies of charged states, and of those with a shallow or localised carrier.", "The remaining notes are on the crystal's structure and ground state.", "The gap in r²SCAN is typically 20 to 30% too narrow, by our tests.", "With spin–orbit coupling a gap in r²SCAN is usually too narrow, so it needn't be nearer the real one than the gap without."], "caution": "Some of these results are doubtful; see the notes after them.", "values": {"host_band_gap_eV": 2.99, "stable_charges": [1, -1], "transition_levels": [{"charges": "+1/-1", "above_valence_band_eV": 1.26, "below_conduction_band_eV": 1.73}], "formation_energy_with_fermi_level_at_valence_band_top_eV": {"+1": 1.13, "-1": 3.65}, "formation_energy_with_fermi_level_in_mid_gap_eV": 2.15, "growth_for_these_energies": {"favours_the_defect": "most", "chemical_potentials_from_elements_at_0_K_eV": {"H": -0.71}, "in_equilibrium_with": ["H₂ gas at 1000 K and 1 bar"]}}, "structure": {"cell": {"a": 5.266, "c": 10.492}, "sites": [["Be", "8d", 0.2965, 0.25, 0.125], ["Te", "4a", 0, 0, 0], ["S", "4b", 0, 0, 0.5]], "relaxed_in": "r²SCAN", "starting_structure": "a calculated one from the Alexandria database"}, "ground_state": {"method": "r²SCAN", "program": "our DFT code", "energy_above_hull_meV_per_atom": 72, "magnetic_order": "none"}, "notes_on_the_results": {"notes": ["Aligned by the mean electrostatic potential, HSE06's valence-band top lies 0.35 eV below r²SCAN's, and its conduction-band bottom 0.02 eV above r²SCAN's, whose gap is 2.62 eV with the supercell's settings. These values leave out spin–orbit coupling, which narrows the ground state's gap by 0.12 eV. Unless it is said below, a deep level stays put while those edges move, so its depth changes by that edge's shift.", "The level (+1/−1) takes more than one electron at once (negative U), and there the charge 0 lies 0.20 eV higher with its hole self-trapped (and its self-interaction taken out).", "At a charge of +1, it has 1 S at 1.36 Å, and one Be atom has moved 0.8 Å away from it. At a charge of −1, it has 2 Be at 1.43 Å.", "The following capture's numbers are only for information, and aren't settled, since one of its two states is never stable. At a charge of 0 the defect can capture an electron from the conduction-band bottom, which frees 1.93 eV. The atoms then move, by 3.2 amu^½ Å in mass-weighted distance, and give 0.51 eV to phonons, so the emission peaks at 1.42 eV. Of that relaxation, 0.12 eV is the correction for the cell's size, mostly for the ions' polarisation beyond it. The motion and its forces are only those within the cell. By the forces that set off that motion, the phonons' mean energy is 50 meV, and so the Huang–Rhys factor is 10. That makes the band 0.38 eV wide at half its height in the cold, and 0.43 eV at 300 K. The two states' parabolas cross 0.99 eV up, which is the classical barrier to capture without light. Any error in HSE06's gap passes into these energies. This capture is at the level (0/−1), 1.06 eV above the valence-band top and 1.93 eV below the conduction-band bottom. That isn't among the levels above, since the state at a charge of 0 misses being stable by 0.20 eV where it comes nearest. In that state the hole traps itself. It is shared by two Te, which close from 3.72 to 3.40 Å and hold 36% and 25% of its orbital.", "With the Fermi level at the valence-band top, the formation energy is 2.58 eV at a charge of 0. By these runs that charge is never stable."]}, "run_times": {"this_property": ["Our DFT code, HSE06 single point with band energies (8 atoms, 75 k-points, bands at 1 k-point): 39 s on 16 vCPUs (Intel Xeon).", "Our DFT code, r²SCAN single point with band energies (8 atoms, 147 k-points, bands at 4 k-points): 8 s on 4 vCPUs (Intel Xeon).", "Our DFT code, r²SCAN DFPT Γ-point phonons, permittivity and Born charges with their ground state (8 atoms, 5×5×5 k-mesh, further k-points of its own for the field's response): 18 s on 16 vCPUs (AMD EPYC).", "pydefect, finite-size charge corrections, 20 runs: 2 to 3 s each on 4 vCPUs (Intel Xeon), summing to 51 s.", "Its runs, timed or not, include those on the perfect crystal, and any on an element, but not those behind its hull of competing phases."]}}